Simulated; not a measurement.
{"formula": "Ba2Cu2Cm2Ti2O11", "space_group": "P4/mmm", "property": "refractive index and optical absorption", "method": {"name": "r²SCAN by independent particles, moved to HSE06's gap, without excitons, local fields, phonons or spin–orbit coupling", "program": "dft", "known_error": "In our test on PbTe, whose gap spin–orbit coupling nearly closes, this method falsely made it a solar cell of 28% efficiency."}, "notes": ["The onsets share the error of HSE06's gap. We have no test on such magnets, and in our tests on four magnetic dioxides of actinides HSE06 missed the measured gap by 0.3 eV on average.", "The remaining notes are on the crystal's structure and ground state.", "Nearly all the compounds of Cm from which the hull is built are copies of like elements' compounds, so a missing competing phase is likelier than usual.", "r²SCAN binds monovalent Cu in oxides too weakly against divalent Cu and the metal, by about 0.1 eV for each Cu atom in our test against measurement. So it makes Cu₂O unstable against CuO and Cu, though the real one is stable.", "The ground state's band edges weren't searched for again with spin–orbit coupling, so its gap with that may be too wide. The ground state's two gaps alone don't show whether spin–orbit coupling has inverted the bands.", "With spin–orbit coupling a gap in r²SCAN is usually too narrow, unless the bands are inverted, so it needn't be nearer the real one than the gap without.", "r²SCAN can choose the wrong magnetic order, or give one to a crystal that really has none."], "caution": "Some of these results are doubtful; see the notes after them.", "structure": {"cell": {"a": 3.9, "c": 15.814}, "sites": [["Ba", "2g", 0, 0, 0.2667], ["Cu", "2h", 0.5, 0.5, 0.3945], ["Cm", "1a", 0, 0, 0], ["Cm", "1b", 0, 0, 0.5], ["Ti", "2h", 0.5, 0.5, 0.1262], ["O", "1c", 0.5, 0.5, 0], ["O", "2h", 0.5, 0.5, 0.2429], ["O", "4i", 0, 0.5, 0.1131], ["O", "4i", 0, 0.5, 0.4044]], "relaxed_in": "r²SCAN", "starting_structure": "a guess, made by putting other elements into another crystal's structure, with its cell estimated from like compounds, by learned potentials and a fit to DFT's volumes"}, "values": {"refractive_index_at_long_wavelengths": 2.29, "electronic_permittivity": 5.26, "refractive_index_at_589_nm": 2.43, "refractive_index_at_589_nm_by_polarisation": {"across c": 2.54, "along c": 2.2}, "birefringence_at_long_wavelengths": 0.217, "birefringence_at_589_nm": 0.337, "abbe_number": null, "onset_of_direct_absorption_at_1_per_μm_eV": 2.71, "onset_above_band_gap_eV": 0.28, "onset_of_direct_absorption_at_10_per_μm_eV": 3.17, "direct_absorption_at_589_nm_per_μm": 0, "efficiency_of_an_ideal_solar_cell_0.5_μm_thick_by_direct_absorption_percent": 6.3}, "ground_state": {"method": "r²SCAN", "program": "dft", "energy_above_hull_meV_per_atom": 13, "magnetic_order": "antiferromagnetic"}, "notes_on_the_results": {"notes": ["Spin–orbit coupling takes much of r²SCAN's gap, so this spectrum, which lacks it, may be far from the real one.", "Every transition is moved up by 2.08 eV, which makes the least direct gap 2.68 eV, as in HSE06. The band gap in HSE06 is 2.43 eV, and without phonons nothing is absorbed between the two.", "The transition across r²SCAN's least direct gap is weak: its Kane energy 2|p|²/m is 0.03 eV, as a mean over polarisations (0.04 across c and 0.00 along c). That is summed over the 2 transitions within about 0.03 eV of the lowest. No transition at that point up to 3.0 eV higher has a mean Kane energy of 1 eV.", "Some polarisation reaches 1 per μm at 2.69 eV, and at 3.14 eV all of them do, a spread of 0.45 eV. By axis, it is first reached at 2.69 eV across c and 3.14 eV along c. In between, the strongest absorption falls back to 1.0 per μm, at 2.81 eV.", "Up to 10 eV, the mean ε₂, smoothed by 0.1 eV, has peaks of 5.1 at 3.3 eV, 5.3 at 6.9 eV and 4.7 at 8.1 eV.", "The mean index rises by 0.1530 from 656 to 486 nm, for an Abbe number of 9.3, which doesn't count, since the crystal absorbs at or near those wavelengths.", "Sunlight (AM1.5G) offers 7.1 mA/cm² above the band gap of 2.43 eV, of which a film 500 nm thick on a mirror, with no reflection at its front, absorbs 3.2 by direct transitions. With only the radiative loss of a perfect absorber with that gap, a film's efficiency would be 6.3%. That is as uncertain as the absorption near the edge.", "The shift exceeds the gap that it corrects, so the strength of the absorption near the edge is uncertain. Where that absorption is strong, the index is uncertain too, even at long wavelengths. In a magnet one shift for all transitions is crude, and those within an ion's own shell, which colour many such crystals, are missing. With Cm, spin–orbit coupling could lower the edge by anything from almost nothing to about 1.2 eV, and no value from this spectrum is corrected for that. If p, d or f levels of Cm form a band edge, spin–orbit coupling mixes them, which can brighten a weak or forbidden transition, though not one that parity forbids, and can shrink the spread between polarisations. r²SCAN misplaces the f levels of Cm, so the transitions from or to them are unreliable.", "The remaining notes are on the crystal's structure and ground state.", "Without a U, the gap in r²SCAN of a compound with moments on an open d shell can be several times too narrow."]}, "run_times": {"this_property": ["HSE06 single point with band energies (38 atoms, 16 k-points, bands at 3 k-points, spin-polarised): 7.6 min on 32 vCPUs (Intel Xeon).", "r²SCAN single point with independent-particle optics, 2 runs (38 atoms, 196 k-points, spin-polarised): 9.6 min (1 k-point for the optics, 136 empty bands) and 85 min (195 empty bands, k·p interpolation between the k-points) on 16 vCPUs (Intel Xeon).", "Together these used 29 vCPU-hours."]}}